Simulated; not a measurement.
{"formula": "La2O3", "space_group": "P-3m1", "property": "effective masses", "method": {"name": "r²SCAN without spin–orbit coupling or phonons, as the bare bands' conductivity masses, averaged over each edge's carriers at 300 K", "program": "The DFT code and BoltzTraP2 26.3.1", "known_error": "In our tests against HSE06 with spin–orbit coupling, r²SCAN's mean masses were 8% off for the electrons of 12 semiconductors and 13% off for the holes of nine, which were mostly too light."}, "notes": ["A carrier's mass is the harmonic mean over directions.", "The distance to the next band is the least at one k-point, among the states within 0.1 eV of the edge.", "The remaining notes are on the crystal's structure and ground state.", "The gap in r²SCAN is typically 20 to 30% too narrow, by our tests."], "caution": "The crystal's structure or ground state is in some doubt; see the notes after the results.", "values": {"electron_mass_mₑ": 1.7, "electron_masses_by_direction_mₑ": {"in the ab plane": 2.1, "along c": 1.2}, "electron_density_of_states_mass_mₑ": 2.9, "effective_density_of_conduction_states_at_300_K_per_cm3": 1.3e+20, "conduction_bottom_at": "K", "distance_to_the_next_conduction_band_eV": 0.8, "hole_mass_mₑ": 2.4, "hole_masses_by_direction_mₑ": {"in the ab plane": 4.4, "along c": 1.3}, "hole_density_of_states_mass_mₑ": 9.9, "effective_density_of_valence_states_at_300_K_per_cm3": 7.8e+20, "valence_top_at": "L", "distance_to_the_next_valence_band_eV": 0.08}, "structure": {"cell": {"a": 3.935, "c": 6.126}, "sites": [["La", "2d", "1/3", "2/3", 0.2461], ["O", "1a", 0, 0, 0], ["O", "2d", "1/3", "2/3", 0.6461]], "relaxed_in": "r²SCAN", "starting_structure": "a calculated one from the Alexandria database"}, "ground_state": {"method": "r²SCAN", "program": "dft", "energy_above_hull_meV_per_atom": 0, "magnetic_order": "none"}, "notes_on_the_results": {"notes": ["The remaining notes are on the crystal's structure and ground state.", "The crystal's relaxation moved far from the starting structure.", "The crystal's relaxation began in space group C2/m with 15 atoms in the primitive cell, and ended within 0.03 Å of the higher symmetry of space group P-3m1."]}, "run_times": {"this_property": ["r²SCAN single point with band energies, 5 runs (5 atoms, 144 k-points): from 5 s (bands at 82 k-points) to 17 s (bands at 320 k-points) on 4 vCPUs, summing to 57 s.", "BoltzTraP2, band interpolation and Boltzmann transport (5 atoms, 4 bands, 570 irreducible k-points): 14 s on 4 vCPUs (AMD EPYC).", "Together these used 4.7 vCPU-minutes."]}}